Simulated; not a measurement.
{"formula": "BaIr2", "space_group": "P6/mmm", "property": "optical response and colour of a metal", "method": {"name": "r²SCAN", "program": "dft", "known_error": "In our tests on 21 metals, its reflectance near 633 nm missed the measured one by 4 percentage points in the median, but by 19 to 28 in copper, TiN and AuAl₂, and in an earlier test by 38 in VN."}, "notes": ["The spectrum is that of independent particles, without local fields or spin–orbit coupling. The free electrons' damping isn't calculated, but taken as 0.1 eV. The transitions between bands are smeared by 0.1 eV, and their lifetimes, which would smooth peaks and dips, are left out.", "A reflectance is a flat surface's at normal incidence, and the colour is that of its mirror reflection in daylight. They and ε are means over polarisations. The film is free-standing and has that mean ε, and the sunlight is AM1.5G. The sphere is far smaller than the wavelength, and a value for a range is a mean over photon energy.", "The lowest plasmon is taken as the first energy at which ε₁ rises through zero with an ε₂ under 2, or under 5 if that zero is sharp. The strongest peak of energy loss can lie far higher. Over 8 eV ε₁ often grazes zero, so the plasmon can be many eV wide, and another zero could have counted. Its energy hasn't been tested against measurement."], "caution": "The crystal's structure or ground state is in some doubt; see the notes after the results.", "values": {"unscreened_plasma_energy_of_free_electrons_eV": 3.94, "least_unscreened_plasma_energy_over_polarisations_eV": 1.03, "polarisation_of_plasmon_and_onset": "across c", "lowest_plasmon_eV": 10.58, "interband_onset_eV": null, "reflectance_percent": {"450 nm": 45, "550 nm": 47, "633 nm": 43, "650 nm": 42}, "permittivity_at_633_nm": {"ε1": 9.5, "ε2": 16}, "interband_ε2": {"0.5 eV": 20, "0.75 eV": 13, "1 eV": 10, "1.25 eV": 11, "1.5 eV": 12, "2 eV": 16, "3 eV": 12, "5 eV": 7.5}, "colour_CIELAB": {"L*": 74, "a*": -3, "b*": 1, "C*": 3}, "sunlight_absorbed_by_an_opaque_piece_percent": 54, "daylight_through_a_10_nm_film_percent": 27, "width_of_hyperbolic_range_eV": 0.19, "absorption_of_a_small_sphere_in_water_um2_per_um3": {"400 to 700 nm": 11, "700 to 1350 nm": 5.9}, "mean_interband_ε2_from_800_to_2500_nm": 12}, "structure": {"cell": {"a": 4.232, "c": 5.011}, "sites": [["Ba", "1a", 0, 0, 0], ["Ir", "2d", "1/3", "2/3", 0.5]], "relaxed_in": "r²SCAN", "starting_structure": "a calculated one from the Alexandria database"}, "ground_state": {"method": "r²SCAN", "program": "dft", "energy_above_hull_meV_per_atom": 198, "magnetic_order": "none", "kind_of_order_is_decided_in_this_method": false}, "notes_on_the_results": {"notes": ["The free electrons' plasma energy is 3.94 eV (4.8 across c and 1.0 along c). The plasmon is given for light polarised across c, where the crystal conducts best. That polarisation's ε₁ first rises through zero at 1.17 eV, but with an ε₂ of 15 that is too damped to count as a plasmon. The lowest zero that is sharp, or has little loss, is the plasmon at 10.58 eV.", "Up to 8 eV, the mean ε₂ of the transitions between bands has a local peak of 17 at 2.1 eV. For light polarised across c, the ε₂ of the transitions between bands is already over 1 at 0.3 eV, the lowest energy that is looked at, so no onset is given. A clear window, in which it stays under 1 just above the plasmon, is looked for only where the plasmon lies under 5 eV.", "At 633 nm, by axis, ε is 9.2 + 22i across c and 10 + 4.0i along c. Depending on the polarisation, the reflectance runs from 29 to 54%, a contrast of 25 points.", "The absorption of a small sphere of it in water has no strong, clear peak between 0.5 and 5 eV, but rises to 63 μm² per μm³ by 5 eV. The sphere's plasmon needs ε₁ near −3.5 and a small ε₂.", "From 0.75 eV to 0.94 eV the crystal is hyperbolic: ε₁ is negative for one polarisation and positive for another, and in both larger in size than ε₂. The loss matters least at 0.87 eV, where ε is −16 + 18i across c and 7.3 + 5.2i along c. Its lower end is set by the positive ε₁, and just beyond it ε is 6.4 + 6.5i along c. Its upper end is set by the negative ε₁, and just beyond it ε is −15 + 16i across c.", "The remaining notes are on the crystal's structure and ground state.", "The crystal lies 198 meV per atom above another structure of this formula, one built by analogy with a form of BaIrP, in space group P4_332.", "A rougher run with a net moment of 1 μB held in the primitive cell lay 5.4 meV per atom lower, so a state with moments probably lies lower.", "In its magnetic order, a distortion strains the crystal by up to 2.6% and shifts atoms by up to 0.08 Å, which is averaged out in the structure that is given."]}, "run_times": {"this_property": ["r²SCAN single point with independent-particle optics (3 atoms, 720 k-points, 180-point k-mesh for the optics, 61 bands, k·p interpolation between the k-points): 44 s on 4 vCPUs (AMD EPYC)."]}}